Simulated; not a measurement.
{"formula": "Sc3RhGaAl2Sn2", "space_group": "Amm2", "property": "Mössbauer parameters", "of": {"nucleus": "119Sn"}, "method": {"name": "r²SCAN", "program": "dft", "known_error": "In our tests its isomer shifts missed 27 measured ones by 0.12 mm/s on average, and its splittings were typically a quarter off, and too large for tin(II)."}, "notes": ["The parameters are for atoms at rest. Velocities are for the γ ray of 23.87 keV. The splitting has the sign of eQVzz, for the excited level's tabulated quadrupole moment Q of −132 mb (Stone, IAEA, INDC(NDS)-0833, 2021).", "The isomer shift is against CaSnO₃ or SnO₂, from the density at the nucleus by a straight line that is fitted to the measured shifts of 27 sites. How well it ranks similar crystals hasn't been tested.", "Spin–orbit coupling is left out, which can move the gradients at and beside Sn. In our tests it moved some heavy elements' by next to nothing, and Bi's in Bi₂Se₃ by over half."], "values": {"sites": {"Sn": {"isomer_shift_mm_per_s": 1.72, "quadrupole_splitting_mm_per_s": 0.95, "Vzz_1e21_V_per_m2": -11.0, "asymmetry": 0.44, "Vzz_axis": "along a"}}}, "structure": {"cell": {"a": 4.16, "b": 12.013, "c": 6.986}, "sites": [["Sc", "2a", 0, 0, 0], ["Sc", "4d", 0, 0.1962, 0.4091], ["Rh", "2a", 0, 0, 0.6112], ["Ga", "2b", 0.5, 0, 0.3801], ["Al", "4e", 0.5, 0.112, 0.7201], ["Sn", "4e", 0.5, 0.1672, 0.1063]], "relaxed_in": "r²SCAN", "starting_structure": "a calculated one from the Open Quantum Materials Database"}, "ground_state": {"method": "r²SCAN", "program": "dft", "energy_above_hull_meV_per_atom": 51, "magnetic_order": "none"}, "notes_on_the_results": {"notes": ["By Löwdin's projections, Sn's valence shell holds 1.27 s and 3.22 p electrons, of which the p orbital along the axis of Vzz holds 1.21 electrons, and the two across it 1.00 each on average. These counts move charge from anions to cations, so they compare only between sites with like neighbours, and to about 0.03 electron. In our tests such counts followed large changes of a gradient, but not always those of about 10%. In a few test crystals an s electron was worth about +3.6 mm/s of shift, and a p electron −0.4."]}, "run_times": {"this_property": ["r²SCAN single point with electric field gradients, 2 runs (9 atoms): 16 s (1,056 k-points) and 30 s (2,304 k-points) on 16 vCPUs (AMD EPYC).", "r²SCAN single point (9 atoms, 480 k-points): 47 s on 4 vCPUs (Intel Xeon).", "Together these used 15 vCPU-minutes."]}}